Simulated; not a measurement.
{"formula": "Sb2(SO4)3", "space_group": "R-3", "property": "electric field gradients and quadrupole couplings", "method": {"name": "r²SCAN", "program": "dft", "known_error": "In our tests on 74 crystals, 83 quadrupole couplings of various elements lay typically 10% from the measured ones, and within 25% four times in five, though small ones can be far off."}, "notes": ["The gradients are for atoms at rest. Vzz is the tensor's principal value of largest size. A coupling is the size of eQVzz/h, for the isotope's tabulated quadrupole moment Q (Stone, IAEA, INDC(NDS)-0833, 2021). A site's number counts its element's sites in the structure's order.", "Spin–orbit coupling is left out, which can move the gradients at and beside Sb. In our tests it moved some heavy elements' by next to nothing, and Bi's in Bi₂Se₃ by over half.", "The remaining notes are on the crystal's structure and ground state.", "The gap in r²SCAN is typically 20 to 30% too narrow, by our tests.", "With spin–orbit coupling a gap in r²SCAN is usually too narrow, so it needn't be nearer the real one than the gap without."], "caution": "Some of these results are doubtful; see the notes after them.", "structure": {"cell": {"a": 9.461, "c": 20.737}, "sites": [["Sb", "6c", 0, 0, 0.1295], ["Sb", "6c", 0, 0, 0.3618], ["S", "18f", -0.0092, 0.251, 0.7496], ["O", "18f", -0.0081, 0.8162, 0.187], ["O", "18f", 0.0109, 0.2496, 0.0857], ["O", "18f", 0.0355, 0.5137, 0.0687], ["O", "18f", 0.0713, 0.1968, 0.6996]], "relaxed_in": "r²SCAN", "starting_structure": "a calculated one from the Materials Project"}, "values": {"sites": {"Sb1": {"Vzz_1e21_V_per_m2": -24.1, "asymmetry": 0.0, "Vzz_axis": "along c", "isotope": "121Sb", "quadrupole_coupling_size_MHz": 316, "highest_NQR_line_MHz": 94.8}, "Sb2": {"Vzz_1e21_V_per_m2": -31.0, "asymmetry": 0.0, "Vzz_axis": "along c", "isotope": "121Sb", "quadrupole_coupling_size_MHz": 406, "highest_NQR_line_MHz": 122}, "S": {"Vzz_1e21_V_per_m2": -3.91, "asymmetry": 0.88, "isotope": "33S", "quadrupole_coupling_size_MHz": 6.56, "highest_NQR_line_MHz": 3.68}, "O1": {"Vzz_1e21_V_per_m2": 16.5, "asymmetry": 0.18, "isotope": "17O", "quadrupole_coupling_size_MHz": 10.2, "highest_NQR_line_MHz": 3.05}, "O2": {"Vzz_1e21_V_per_m2": 13.8, "asymmetry": 0.06, "isotope": "17O", "quadrupole_coupling_size_MHz": 8.51, "highest_NQR_line_MHz": 2.55}, "O3": {"Vzz_1e21_V_per_m2": 13.2, "asymmetry": 0.12, "isotope": "17O", "quadrupole_coupling_size_MHz": 8.2, "highest_NQR_line_MHz": 2.45}, "O4": {"Vzz_1e21_V_per_m2": 16.0, "asymmetry": 0.28, "isotope": "17O", "quadrupole_coupling_size_MHz": 9.89, "highest_NQR_line_MHz": 2.92}}}, "ground_state": {"method": "r²SCAN", "program": "dft", "energy_above_hull_meV_per_atom": 21, "magnetic_order": "none"}, "notes_on_the_results": {"notes": ["By Löwdin's projections, Sb1's p orbital along the axis of Vzz holds 0.62 electrons, and the two across it 0.44 each on average; Sb2's p orbital along the axis of Vzz holds 0.67 electrons, and the two across it 0.44 each on average. These counts move charge from anions to cations, so they compare only between sites with like neighbours, and to about 0.03 electron. In our tests such counts followed large changes of a gradient, but not always those of about 10%.", "Where the asymmetry is near 1, Vzz's sign and axis say little.", "The remaining notes are on the crystal's structure and ground state.", "The crystal's relaxation moved far from the starting structure.", "The crystal lies 21 meV per atom above another structure of this formula, one from OQMD in space group P2_1/c."]}, "run_times": {"this_property": ["r²SCAN single point with electric field gradients (34 atoms, 80 k-points): 10 s on 16 vCPUs (AMD EPYC).", "r²SCAN single point (34 atoms, 80 k-points): 19 s on 16 vCPUs (AMD EPYC).", "Together these used 7.7 vCPU-minutes."]}}